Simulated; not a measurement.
{"formula": "Mg3CrAu12", "space_group": "P4/mmm", "property": "magnetic moments under pressure", "method": {"name": "r²SCAN, from cells of slightly less and more volume with the shape and atoms relaxed, at 0 K", "program": "dft", "known_error": "In our tests of r²SCAN on three strongly magnetic metals, the net moment's fall with pressure was within 12% of the measured one in two of them, but three times too small in YFe₂, and in 29 crystals whose d ln m/d ln V was 1 or more, another meta-GGA found no magnetic order in half, and typically differed by a factor of two in the rest."}, "notes": ["The values leave out spin–orbit coupling.", "The remaining notes are on the crystal's structure and ground state.", "r²SCAN puts the magnetic metals Cr, Fe and Co too low in energy beside many of their compounds, so one that has been made can seem unstable, most of all where that element is among its competing phases.", "r²SCAN can give a metal moments that are too large, or that the real one lacks, and can choose the wrong order."], "caution": "The crystal's structure or ground state is in some doubt; see the notes after the results.", "structure": {"cell": {"a": 4.096, "c": 16.447}, "sites": [["Mg", "1a", 0, 0, 0], ["Mg", "2g", 0, 0, 0.2514], ["Cr", "1b", 0, 0, 0.5], ["Au", "1c", 0.5, 0.5, 0], ["Au", "1d", 0.5, 0.5, 0.5], ["Au", "2h", 0.5, 0.5, 0.2505], ["Au", "4i", 0, 0.5, 0.1253], ["Au", "4i", 0, 0.5, 0.3756]], "relaxed_in": "r²SCAN", "starting_structure": "a calculated one from the Alexandria database"}, "values": {"log_moment_slope_with_log_volume": 0.07, "hydrostatic_bulk_modulus_GPa": 129}, "ground_state": {"method": "r²SCAN", "program": "dft", "energy_above_hull_meV_per_atom": 27, "magnetic_order": "ferromagnetic", "kind_of_order_is_decided_in_this_method": false}, "notes_on_the_results": {"notes": ["With 2% less and more volume (steps of 0.02 in ln V), and the shape and atoms relaxed, in the same magnetic order, the pressure changes by +2.73 and −2.44 GPa, which is a bulk modulus of 129 GPa. Each 1% of volume changes a by 0.34% and c by 0.33%.", "The integral of the spin density's size, which is 0.30 μB per atom, changes by −0.15% when squeezed and by +0.13% when stretched, so d ln m/d ln V is 0.07. The net moment changes by −0.008 and +0.006 μB per formula unit.", "The remaining notes are on the crystal's structure and ground state.", "The magnetic order is undecided, since the lowest states are too close to rank with confidence."]}, "run_times": {"this_property": ["r²SCAN relaxation in a fixed cell, 7 runs (16 atoms, 324 k-points, spin-polarised): from 15 s (1 step) to 34 s (3 steps) on 16 vCPUs, summing to 3.0 min."]}}